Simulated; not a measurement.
{"formula": "Ba4Ta2O9", "space_group": "P6_3/m", "property": "surface energy and band edges", "of": {"face": "(1 0 -1 0)", "termination": "2 Ba (out of Ba2Ta2), with 2 O at 0.12 Å, O at 0.74 Å, O at 1.26 Å, 2 Ta (out of Ba2Ta2) at 1.76 Å and 2 O at 2.21 Å beneath it as cut"}, "method": {"name": "r²SCAN on a slab, with HSE06 for the band edges that are marked so", "program": "dft", "known_error": "In our tests on ten faces, ionisation energies were on average 0.4 eV off in HSE06 and 0.8 in r²SCAN, and up to 1.1 and 1.7 too low (MgO), and seven faces' affinities 0.3 and 0.4 eV off on average, and up to 0.9 and 1.2; the surface energy is untested."}, "notes": ["The band edges are the crystal's own, and leave out the face's states in the gap.", "The cut isn't flat, but goes round some atoms.", "The cut breaks 19.9 Ba–O (2.63 to 3.36 Å) bonds per nm², for the two new faces together.", "The slab is bare and stoichiometric. A learned potential (PET-OMat) chose its cut and starting positions, from which r²SCAN relaxed it, with its middle held. A reconstruction may have been missed.", "The values leave out spin–orbit coupling.", "The remaining notes are on the crystal's structure and ground state.", "In a wide-gap oxide of Ti, V, Nb, Ta, Mo or W, the gap in r²SCAN is typically 0 to 15% below the measured edge of absorption, by our tests."], "values": {"surface_energy_J_per_m2": 0.83, "ionisation_energy_eV": 4.11, "electron_affinity_eV": -0.48, "ionisation_energy_hse06_eV": 4.82, "electron_affinity_hse06_eV": -0.77, "filled_surface_states_above_valence_top_eV": 0.42, "tensile_surface_stress_averaged_over_directions_N_per_m": 0.8, "outer_atoms_move_out_from_slab_middle_A": {"Ba": -0.24}}, "structure": {"cell": {"a": 6.095, "c": 16.528}, "sites": [["Ba", "2a", 0, 0, 0.25], ["Ba", "2b", 0, 0, 0], ["Ba", "4f", "1/3", "2/3", 0.1336], ["Ta", "4f", "1/3", "2/3", 0.6596], ["O", "6h", 0.4738, 0.046, 0.25], ["O", "12i", 0.1089, 0.3562, 0.6084]], "relaxed_in": "r²SCAN", "starting_structure": "a calculated one from the Materials Project", "slab": {"atoms": 90, "thickness_A": 15.8, "surface_cell": {"a": 6.09, "b": 16.53, "gamma": 90.0}}}, "ground_state": {"method": "r²SCAN", "program": "dft", "energy_above_hull_meV_per_atom": 0, "magnetic_order": "none"}, "notes_on_the_results": {"notes": ["The slab's lowest empty level lies 1.1 eV below the crystal's conduction band. It isn't counted as a state of the face, since it is bound by under 0.7 eV, if at all, and so probably spreads into the vacuum.", "The remaining notes are on the crystal's structure and ground state.", "The crystal's relaxation began in space group P2_1/c with 60 atoms in the primitive cell, and ended within 0.03 Å of the higher symmetry of space group P6_3/m."]}, "run_times": {"this_property": ["The learned potential PET-OMat, first guess at the structure, which DFT may not use (30 atoms): 10 s on 4 vCPUs (AMD EPYC).", "The learned potential PET-OMat, screening and relaxations of candidate slabs, 4 runs: from 3.3 min (at most 128 atoms, 1 face) to 12 min (at most 128 atoms, 11 faces) on 16 vCPUs, summing to 28 min.", "r²SCAN relaxation in a fixed cell, 6 runs (cell with vacuum): from 24 s (60 atoms, 3 k-points, 7 steps) to 3.9 min (180 atoms, 3 k-points, 12 steps) on 16 vCPUs (AMD EPYC), summing to 8.6 min.", "r²SCAN single point, 8 runs: from 18 s (60 atoms, 16 k-points) to 1.9 min (180 atoms, 4 k-points, cell with vacuum) on 16 vCPUs (AMD EPYC), summing to 6.5 min.", "r²SCAN single point, 3 runs: from 26 s (30 atoms, 32 k-points) to 36 s (60 atoms, 2 k-points, cell with vacuum) on 4 vCPUs (AMD EPYC), summing to 89 s.", "r²SCAN single point with band energies, 3 runs (cell with vacuum): from 2.3 min (90 atoms, 8 k-points, bands at 14 k-points) to 5.5 min (180 atoms, 4 k-points, bands at 11 k-points) on 16 vCPUs (AMD EPYC), summing to 11 min.", "r²SCAN single point with band energies, 2 runs (30 atoms, bands at 1 k-point): 15 s (18 k-points) and 16 s (32 k-points) on 4 vCPUs (AMD EPYC).", "HSE06 single point with band energies (30 atoms, 18 k-points, bands at 1 k-point): 34 s on 16 vCPUs (AMD EPYC).", "HSE06 single point, 2 runs (60 atoms, cell with vacuum): 64 s (2 k-points) and 80 s (4 k-points) on 16 vCPUs (AMD EPYC).", "Together these used 15 vCPU-hours.", "These runs were for 3 cuts of its faces together."]}}